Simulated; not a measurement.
{"formula": "CsAuCl3", "space_group": "I4/mmm", "property": "band gap under pressure", "method": {"name": "r²SCAN+rVV10, from cells of slightly less and more volume with the shape and atoms relaxed, at 0 K", "program": "dft", "known_error": "In our tests of r²SCAN on nine mostly stiff crystals without moments, the gap's dE/d ln V was on average 1.0 eV from the measured one and its dE/dP 7 meV per GPa, though a soft crystal's error per GPa can be many times that."}, "notes": ["The slopes leave out spin–orbit coupling, which can change them."], "caution": "The crystal's structure or ground state is in some doubt; see the notes after the results.", "structure": {"cell": {"a": 7.342, "c": 10.799}, "sites": [["Cs", "4d", 0, 0.5, 0.25], ["Au", "2a", 0, 0, 0], ["Au", "2b", 0, 0, 0.5], ["Cl", "4e", 0, 0, 0.2143], ["Cl", "8h", 0.2744, 0.2744, 0]], "relaxed_in": "r²SCAN+rVV10", "starting_structure": "a measured one from the Crystallography Open Database"}, "values": {"gap_slope_with_pressure_meV_per_GPa": -240, "gap_slope_with_log_volume_eV": 4.96, "least_direct_gap_slope_with_log_volume_eV": 4.57, "hydrostatic_bulk_modulus_GPa": 20.6}, "ground_state": {"method": "r²SCAN+rVV10", "program": "dft", "energy_above_hull_meV_per_atom": 0, "band_gap_eV": 0.55, "band_gap_with_spin_orbit_eV": 0.53, "magnetic_order": "none"}, "notes_on_the_results": {"notes": ["With 2% less and more volume (steps of 0.02 in ln V), and the shape and atoms relaxed, the pressure changes by +0.44 and −0.38 GPa, which is a bulk modulus of 20.6 GPa. Each 1% of volume changes a by 0.32% and c by 0.36%.", "The r²SCAN+rVV10 gap changes by −101 meV when squeezed and by +97 meV when stretched, so dE/d ln V is 4.96 eV and dE/dP is −240.4 meV per GPa.", "The least direct gap changes by −93 meV when squeezed and by +90 meV when stretched, so its dE/d ln V is 4.57 eV and its dE/dP is −221.6 meV per GPa.", "The remaining notes are on the crystal's structure and ground state.", "In our tests on compounds of Rh, Ir, Pd, Pt or Au with oxygen or a halogen, so narrow a gap in r²SCAN+rVV10 was typically 45 to 65% narrower than HSE06's, which may itself be too wide."]}, "run_times": {"this_property": ["r²SCAN+rVV10 relaxation in a fixed cell, 5 runs (10 atoms, 5×5×5 k-mesh): from 8 s (2 steps) to 18 s (3 steps) on 16 vCPUs, summing to 53 s.", "r²SCAN+rVV10 single point with band energies, 3 runs (10 atoms, 75 k-points, bands at 34 k-points): 13 to 17 s each on 4 vCPUs (AMD EPYC), summing to 45 s.", "Together these used 17 vCPU-minutes."]}}